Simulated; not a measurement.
{"formula": "MgPd2Au", "space_group": "P4/mmm", "property": "optical response and colour of a metal", "method": {"name": "r²SCAN", "program": "dft", "known_error": "In our tests on 21 metals, its reflectance near 633 nm missed the measured one by 4 percentage points in the median, but by 19 to 28 in copper, TiN and AuAl₂, and in an earlier test by 38 in VN."}, "notes": ["The spectrum is that of independent particles, without local fields or spin–orbit coupling. The free electrons' damping isn't calculated, but taken as 0.1 eV. The transitions between bands are smeared by 0.1 eV, and their lifetimes, which would smooth peaks and dips, are left out.", "A reflectance is a flat surface's at normal incidence, and the colour is that of its mirror reflection in daylight. They and ε are means over polarisations. The film is free-standing and has that mean ε, and the sunlight is AM1.5G. The sphere is far smaller than the wavelength, and a value for a range is a mean over photon energy.", "r²SCAN puts the filled d bands of Au too high, so any transitions from them begin too low, in a true metal by some tenths of an eV.", "The lowest plasmon is taken as the first energy at which ε₁ rises through zero with an ε₂ under 2, or under 5 if that zero is sharp."], "structure": {"cell": {"a": 4.065, "c": 3.829}, "sites": [["Mg", "1a", 0, 0, 0], ["Pd", "2e", 0, 0.5, 0.5], ["Au", "1c", 0.5, 0.5, 0]], "relaxed_in": "r²SCAN", "starting_structure": "a calculated one from the Open Quantum Materials Database"}, "values": {"unscreened_plasma_energy_of_free_electrons_eV": 6.1, "least_unscreened_plasma_energy_over_polarisations_eV": 5.82, "polarisation_of_plasmon_and_onset": "along c", "lowest_plasmon_eV": null, "interband_onset_eV": null, "reflectance_percent": {"450 nm": 58, "550 nm": 58, "633 nm": 60, "650 nm": 59}, "permittivity_at_633_nm": {"ε1": -4.4, "ε2": 24}, "interband_ε2": {"0.5 eV": 23, "0.75 eV": 19, "1 eV": 12, "1.25 eV": 14, "1.5 eV": 17, "2 eV": 22, "3 eV": 9.8, "5 eV": 4.7}, "plasmonic_quality_−ε1/ε2_at_633_nm": 0.18, "colour_CIELAB": {"L*": 81, "a*": 1, "b*": 1, "C*": 1}, "sunlight_absorbed_by_an_opaque_piece_percent": 38, "daylight_through_a_10_nm_film_percent": 23, "width_of_hyperbolic_range_eV": 0.0, "absorption_of_a_small_sphere_in_water_um2_per_um3": {"400 to 700 nm": 18, "700 to 1350 nm": 7.0}, "mean_interband_ε2_from_800_to_2500_nm": 16}, "ground_state": {"method": "r²SCAN", "program": "dft", "energy_above_hull_meV_per_atom": 0, "magnetic_order": "none"}, "notes_on_the_results": {"notes": ["The free electrons' plasma energy is 6.10 eV (5.8 across c and 6.6 along c). The plasmon is given for light polarised along c, where the crystal conducts best. That polarisation's ε₁ first rises through zero at 7.31 eV, but with an ε₂ of 2.6 that is too damped to count as a plasmon. With such a loss a zero counts only if its width is under a fifth of its energy, and this one's width is more than that energy. That polarisation has no plasmon up to 24 eV.", "Up to 8 eV, the mean ε₂ of the transitions between bands has a local peak of 24 at 1.9 eV. For light polarised along c, the ε₂ of the transitions between bands is already over 1 at 0.3 eV, the lowest energy that is looked at, so no onset is given.", "The absorption of a small sphere of it in water has no strong, clear peak between 0.5 and 5 eV, but rises to 91 μm² per μm³ by 5 eV. The sphere's plasmon needs ε₁ near −3.5 and a small ε₂.", "From 6.46 eV to 7.02 eV, ε₁ is negative for one polarisation and positive for another, and that is the widest of several such stretches. But to count as hyperbolic it has to be larger in size than ε₂ in both, and no such range is 0.05 eV wide. Within that stretch it comes nearest at 6.84 eV, where ε is 0.07 + 3.6i across c and −0.19 + 2.8i along c.", "The remaining notes are on the crystal's structure and ground state.", "The crystal's relaxation began in space group Cmmm with 4 atoms in the primitive cell, and ended within 0.03 Å of the higher symmetry of space group P4/mmm."]}, "run_times": {"this_property": ["r²SCAN single point with independent-particle optics (4 atoms, 896 k-points, 448-point k-mesh for the optics, 63 bands, k·p interpolation between the k-points): 33 s on 4 vCPUs (AMD EPYC)."]}}